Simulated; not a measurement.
{"step": "CH2OH* → HCHO* + H*", "face": "D0₂₃-ZrAl₃(110)", "about": "Part of a network of reactions for the thermal atomic layer deposition of ZrAl3 on itself. The slab was cut from the crystal at rev-vdW-DF2's lattice (a = 4.007, c = 17.296 Å), and is 8.6 Å thick, with its lowest 57% of atoms held and Al outermost. In rev-vdW-DF2 it had the lowest surface energy of 26 endings of 5 low-index faces that aren't polar, each in its smallest cell, at chemical potentials midway between those of the film's equilibria with its two neighbouring solids. In rev-vdW-DF2's tests of this slab with Cl, CO and an adatom, a finer k-mesh than the energies' moved an energy of adsorption by up to 0.03 eV (1.9%), a wider cell (where the site was the same) by 0.01 eV (0.7%), and more held layers by 0.05 eV (3.6%), where the percentages are of those energies' mean size. The film is taken to be this form of the crystal, though it may grow in another, or be amorphous.", "method": "Plane-wave PAW DFT in our DFT code. rev-vdW-DF2 made the structures and vibrations, from starts that learned potentials proposed, and r²SCAN+rVV10, optB88-vdW and RPBE are single points on those structures. optB88-vdW is close kin to rev-vdW-DF2, so their agreement shows little, and RPBE has no dispersion, so it binds large fragments too weakly. A star marks what is adsorbed. Each fragment is alone in its cell on a clean face, where a film that grows is crowded and rough. Energies are electronic, with no zero-point energy unless they say so. The slab is Al66Zr18, with its lowest 48 atoms held, in a cell of 1.47 nm² by 25 Å, with a dipole correction. Its k-mesh is 2×2 shifted for structures and 3×3 shifted for energies, which are extrapolated from a Gaussian smearing of 0.2 eV. Each energy had a search for lower electronic states. rev-vdW-DF2's also tested for a magnet, and the other methods have spin only where it found one. Wavenumbers are with the slab held still, so by the reduced mass the stretch of a bond to one of its atoms is too low, by up to about half where that atom is much the lighter. Reactants and products are each at their lowest found, and apart, from runs that aren't among those timed here. Atoms count as bonded within 1.22 times the sum of their covalent radii plus 0.1 Å, and hollows of different stacking aren't told apart.", "search": "The learned potential PET-MAD began 18 scans and 40 guesses with the bonds half made, and refined the lowest, which it also tried at 24 other places. Another learned potential climbed from 32 copies of the lowest tops. DFT tried 4 of the lowest paths, and a lower one may exist. Moves between sites and conformers are taken to be faster than the step. One calculator jumped between all these structures, which is the likely cause of any warning on its trajectory's energy.", "known_errors": ["Against 15 barriers of small molecules on Ru, Rh, Ir and NiAl, derived from measurements (three are those of functionals that match molecular beams, one of them RPBE), the mean absolute error was 0.41 eV (46% of the mean size) in rev-vdW-DF2, 0.50 (55%) in r²SCAN+rVV10, 0.35 (39%) in optB88-vdW and 0.16 (18%) in RPBE. On average rev-vdW-DF2 put the 7 from the gas 0.56 eV (77%) too low, the 5 splittings on the surface 0.29 eV (31%) too low and the 3 recombinations 0.28 eV (22%) too high. In rev-vdW-DF2, 29 differences between them of over 0.2 eV (0.87 on average) were 58% off, and 86% had the right sign. So rev-vdW-DF2 missed our pass mark (0.2 eV and 25%, with differences under 50% off and 85% right in sign). RPBE met it. Trends between faces are barely tested. No measured case had a halogen, a precursor or a large ligand, or was on Mo or a silicide.", "A random 162 steps were searched again on PET-MAD alone, about three times as hard and from another seed. In rev-vdW-DF2 its top was over 0.1 eV lower (about 14% of a typical barrier) in 24, and that much higher in 11. Only 10 of the lower ones were converged saddles that lead to the products, and those were at most 0.5 eV lower.", "As a test of the program alone, VASP made r²SCAN+rVV10 single points on the same structures for 1099 steps of smaller fragments without spin. Its barriers differed from our DFT code's by a mean 0.004 eV (0.6% of their mean size), and by at most 0.03."], "outcome": "The top is a saddle that was converged on DFT's forces, with a negative curvature along its mode. DFT relaxations from its two sides gave the structures before and after it. Those could stop at 0.05 eV/Å, so either may be a shelf and no true minimum.", "top_above_the_reactants_eV": {"rev-vdW-DF2": 0.81, "r²SCAN+rVV10": 0.92, "optB88-vdW": 0.83, "RPBE": 0.92, "range": "0.11 eV, 13% of their mean size (0.11 eV without RPBE)"}, "reaction_energy_eV": {"rev-vdW-DF2": -0.36, "r²SCAN+rVV10": -0.26, "optB88-vdW": -0.43, "RPBE": -0.32, "range": "0.17 eV, 50% of their mean size (0.17 eV without RPBE)", "signs": "agree"}, "rates": {"about": "By transition-state theory, at kT/h over the highest in free energy of the top and the two sides, with no tunnelling, diffusion or count of equivalent paths. Where two fragments meet, a constant is per site, and is to be multiplied by both coverages. The adsorbate's atoms vibrate harmonically on a rigid slab, with imaginary modes and those under 50 cm⁻¹ raised to that, which understates the entropy of what is loosely bound.", "°C": [200, 300, 400], "forward": {"rev-vdW-DF2_zero_point_change_to_the_top_eV": -0.18, "rev-vdW-DF2_prefactor_over_the_top_at_300_°C_per_s": "2.5e+12", "log10_rate_constant_per_s": {"rev-vdW-DF2": [5.7, 6.9, 7.8], "r²SCAN+rVV10": [4.5, 5.9, 6.9], "optB88-vdW": [5.5, 6.7, 7.6], "RPBE": [4.5, 5.9, 6.9], "range": [1.2, 1.0, 0.9], "range_without_RPBE": [1.2, 1.0, 0.9]}}, "backward": {"rev-vdW-DF2_zero_point_change_to_the_top_eV": -0.03, "rev-vdW-DF2_prefactor_over_the_top_at_300_°C_per_s": "3.0e+12", "log10_rate_constant_per_s": {"rev-vdW-DF2": [0.3, 2.5, 4.0], "r²SCAN+rVV10": [0.1, 2.3, 3.8], "optB88-vdW": [-0.7, 1.6, 3.3], "RPBE": [-0.5, 1.8, 3.4], "range": [1.0, 0.9, 0.7], "range_without_RPBE": [1.0, 0.9, 0.7]}}}, "in_rev-vdW-DF2": {"apart": {"CH2OH*": "C to 1 Al; O to 1 Al", "HCHO*": "C to 1 Al; O to 1 Al", "H*": "H to 2 Al"}, "along_the_path": {"before": {"eV_against_the_top_on_the_structures_mesh": -0.82, "parting_O4–H5_Å": 0.98, "bonded": "C to 1 Al; O to 1 Al"}, "top": {"eV_against_the_top_on_the_structures_mesh": 0.0, "parting_O4–H5_Å": 1.37, "bonded": "C to 1 Al; O to 1 Al; H to 1 Al"}, "after": {"eV_against_the_top_on_the_structures_mesh": -1.19, "parting_O4–H5_Å": 2.68, "bonded": "C to 1 Al; O to 1 Al; H to 2 Al and 1 Zr"}}, "at_the_top": {"bonds_to_the_slab_Å": {"C1–Al(s)": [2.04], "O4–Al(s)": [1.83], "H5–Al(s)": [1.93]}, "own_bonds_Å": {"C1–H2": 1.1, "C1–H3": 1.1, "C1–O4": 1.47}, "bader_charge_e": -1.58, "bader_charges_e": {"C1": -0.22, "H2": 0.01, "H3": 0.01, "O4": -1.19, "H5": -0.19}, "work_function_eV": {"clean": 4.21, "with_it": 4.24}, "largest_move_of_a_slab_atom_Å": 0.34, "wavenumbers_cm-1": "1304i 112 203 235 443 479 608 769 879 1060 1161 1190 1400 2911 2969", "structure_Å": "C1 0.00 0.00 1.81; H2 -0.89 0.26 2.41; H3 0.68 -0.59 2.45; O4 0.70 1.26 1.51; H5 0.17 1.96 0.45; Al(s) -0.52 -1.03 0.13; Al(s) 1.89 1.14 0.12"}}, "run_times": ["a search for a fragment's poses with the learned potential PET-MAD (89 atoms): 390 s on 16 vCPUs (Intel Xeon).", "a search for a step's saddles with the learned potential PET-MAD (89 atoms): 739 s on 16 vCPUs (Intel Xeon).", "rev-vdW-DF2 search for a saddle and its ends in our DFT code, with the learned potential PET-MAD choosing the steps, 2 runs (89 atoms): 390 to 1,032 s each on 16 vCPUs (AMD EPYC, Intel Xeon).", "rev-vdW-DF2 relaxation of a slab in our DFT code (84 atoms): 34 s on 16 vCPUs (Intel Xeon).", "rev-vdW-DF2 single point on a slab in our DFT code, with a search for lower electronic states, 3 runs (84 to 89 atoms): 63 to 272 s each on 16 vCPUs (AMD EPYC, Intel Xeon).", "r²SCAN+rVV10 single point on a slab in our DFT code, with a search for lower electronic states, 2 runs (84 to 89 atoms): 99 to 123 s each on 16 vCPUs (AMD EPYC).", "optB88-vdW single point on a slab in our DFT code, with a search for lower electronic states, 2 runs (84 to 89 atoms): 38 to 56 s each on 16 vCPUs (AMD EPYC).", "RPBE single point on a slab in our DFT code, with a search for lower electronic states, 2 runs (84 to 89 atoms): 31 to 69 s each on 16 vCPUs (AMD EPYC, Intel Xeon).", "searches for saddles and their ends with a learned potential, and not DFT (89 atoms): 21 s on one shared H100.", "rev-vdW-DF2 force constants of an adsorbate by finite differences in our DFT code (89 atoms): 876 s on 16 vCPUs (AMD EPYC)."]}